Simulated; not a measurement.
{"formula": "Na2PaBr6", "space_group": "P4_2/mnm", "property": "effective masses", "method": {"name": "r²SCAN+rVV10 without spin–orbit coupling or phonons, as the bare bands' conductivity masses, averaged over each edge's carriers at 300 K", "program": "The DFT code and BoltzTraP2 26.3.1"}, "notes": ["A carrier's mass is the harmonic mean over directions.", "The distance to the next band is the least at one k-point, among the states within 0.1 eV of the edge.", "A density-of-states mass is that of one band with both spins which would hold as many carriers.", "Spin–orbit coupling splits a degenerate valence top, and can make the holes' density-of-states mass lighter.", "The moments are held in their order, which a real crystal may have lost at 300 K. Another order, even of nearly the same energy, can halve or double a heavy mass.", "Values are capped at 50 mₑ. A heavier mass is only rough, and the interpolation's noise can make it far too light.", "In reality an actinide's 5f bands are much changed by spin–orbit coupling and by correlation, which are left out, so the figures for any edge that is made of them are only a rough guide.", "The remaining notes are on the crystal's structure and ground state.", "Few compounds of Pa have been made, so a missing competing phase is likelier than usual.", "A partly filled 5f shell has several states in r²SCAN, and a calculation can end in one that is up to 0.1 eV per atom above the lowest, with another gap and another ranking of the magnetic orders.", "r²SCAN puts the filled 5f levels of protactinium too high and the empty ones too low, so the real gap may be much wider than r²SCAN's, as it was by 1.5 to 2 eV in our tests of three dioxides.", "With spin–orbit coupling a gap in r²SCAN+rVV10 is usually too narrow, so it needn't be nearer the real one than the gap without.", "r²SCAN+rVV10 can choose the wrong magnetic order, or give one to a crystal that really has none."], "caution": "Some of these results are doubtful; see the notes after them.", "values": {"electron_mass_mₑ": 26, "electron_masses_by_direction_mₑ": {"in the ab plane": 20, "along c": "over 50"}, "electron_density_of_states_mass_mₑ": 21, "effective_density_of_conduction_states_at_300_K_per_cm3": 2.4e+21, "conduction_bottom_at": "R", "distance_to_the_next_conduction_band_of_its_spin_eV": 0.0, "distance_to_the_conduction_bottom_of_the_other_spin_eV": 0.37, "hole_mass_mₑ": "over 50", "hole_masses_by_direction_mₑ": {"in the ab plane": "over 50", "along c": "over 50"}, "hole_density_of_states_mass_mₑ": 23, "effective_density_of_valence_states_at_300_K_per_cm3": 2.8e+21, "valence_top_at": "Γ", "distance_to_the_next_valence_band_of_its_spin_eV": 0.0, "distance_to_the_valence_top_of_the_other_spin_eV": 2.02}, "structure": {"cell": {"a": 6.814, "c": 12.814}, "sites": [["Na", "4e", 0, 0, 0.334], ["Pa", "2a", 0, 0, 0], ["Br", "4f", 0.2911, 0.2911, 0], ["Br", "8j", 0.3015, 0.3015, 0.3398]], "relaxed_in": "r²SCAN+rVV10", "starting_structure": "a calculated one from the Open Quantum Materials Database"}, "ground_state": {"method": "r²SCAN+rVV10", "program": "dft", "energy_above_hull_meV_per_atom": 12, "magnetic_order": "ferromagnetic", "kind_of_order_is_decided_in_this_method": false}, "notes_on_the_results": {"notes": ["Electrons, whose edge lies at R: 19.5 mₑ in the ab plane and 67 along c, with a harmonic mean of 25.6. Their density-of-states mass, that of one band with both spins which would hold as many carriers as all their valleys do, is 20.9 mₑ. Two bands of one spin meet at the edge, to within 5 meV. The other spin's edge lies about 0.37 eV higher.", "The valence band comes within 0.02 eV of its top at R too.", "Holes, whose edge lies at Γ: 910 mₑ in the ab plane and over 86000 along c, with a harmonic mean of 1400. Their band comes within 0.02 eV of that edge at R, where the gap counts as direct. Their density-of-states mass, that of one band with both spins which would hold as many carriers as all their valleys do, is 23.3 mₑ. Two bands of one spin meet at the edge, to within 5 meV. The other spin's edge lies about 2.02 eV lower.", "HSE06 puts the conduction bottom at X, so the electrons' masses may differ from these.", "HSE06 puts the valence top at X, so the holes' masses may differ from these.", "The gap of these bands, 1.26 eV, is well under HSE06's, 3.38, so their edges may be other states than the real ones, or have other shapes.", "The remaining notes are on the crystal's structure and ground state.", "The crystal lies 12 meV per atom above another structure of this formula, one built by analogy with a form of Li₂UBr₆, in space group P-31c.", "The ground state's moments on protactinium are the spins alone, without the orbital moments that spin–orbit coupling brings. The real moments on protactinium, and their order, may be quite different, or they may vanish.", "The magnetic order is undecided, since the lowest states are too close to rank with confidence."], "on_the_method": {"known_error": "We have no test on magnets or on bands as narrow as its electrons' and holes', whose masses depend strongly on the functional, and whose real carriers often hop as small polarons."}}, "run_times": {"this_property": ["r²SCAN+rVV10 single point with band energies, 6 runs (18 atoms, 64 k-points, spin-polarised): from 7 s (bands at 2 k-points) to 2.0 min (bands at 320 k-points) on 16 vCPUs, summing to 5.7 min.", "BoltzTraP2, band interpolation and Boltzmann transport (18 atoms, 20 bands, 148 irreducible k-points): 4 s on 4 vCPUs (AMD EPYC).", "Together these used 92 vCPU-minutes."]}}